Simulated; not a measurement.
{"formula": "K2OsCOBr5", "space_group": "Pnma", "property": "orbital make-up of the electronic states", "method": {"name": "r²SCAN+rVV10, with Löwdin's projections of the states", "program": "our DFT code", "known_error": "In our tests on 61 crystals, our DFT code and VASP agreed within 0.05 eV on a centre and 1 point on a share nine times in ten, but another choice of orbitals often changes a share by 10 to 60% of itself, and typically moves a centre by 0.1 eV, or by 0.3 for an early metal's d and 0.7 for a metal's p."}, "notes": ["Our DFT code projects the states on free atoms' orbitals, made orthogonal by Löwdin's method, and our own script averages over energy, so counts and shares are approximate.", "A shell's centre is the mean energy of the middle 80% of its filled states, over all its element's atoms, and its marks are the means around their 10% and 90% points. Its count includes its share of the bonds, so a formally empty shell has one too.", "What a shell has below the lowest energy that is counted, as in the 2s bands of N, O and F, is left out, so its count can be short.", "Energies are from the valence-band top, and states are counted down to −12 eV, or −17 for K 3p. A shell may have gaps between its marks, so its centre is a mean and needn't be a level. Weight in a distant band can pull a mark far out, and the centre too.", "The shares of the highest filled and the lowest empty state are means over any states that are degenerate with them. Those within 0.3 eV can differ, since a flatter band nearby can outweigh that state.", "The rest of the states lies in shells that aren't named, such as most elements' outer s, or in no orbital, as between the atoms. Most metals' empty p shells aren't projected on, so their neighbours' counts and shares take in part of that weight.", "These states are calculated without spin–orbit coupling, which would split Br 4p and Os 5d.", "The remaining notes are on the crystal's structure and ground state.", "A measured crystal that otherwise matches it is reported with a distortion to a lower symmetry, which the calculated one lacks.", "Without a U, the gap in r²SCAN+rVV10 of a compound with moments on an open d shell can be several times too narrow.", "With spin–orbit coupling a gap in r²SCAN+rVV10 is usually too narrow, so it needn't be nearer the real one than the gap without.", "The magnetic orders were compared without spin–orbit coupling, which is strong on Os, and can change which is lowest.", "r²SCAN+rVV10 can choose the wrong magnetic order, or give one to a crystal that really has none."], "caution": "The crystal's structure or ground state is in some doubt; see the notes after the results.", "values": {"filled_shells": {"K 3p": {"electrons_per_atom": 6.0, "centre_eV": -12.82, "lower_mark_eV": -12.9, "upper_mark_eV": -12.8}, "Os 5d": {"electrons_per_atom": 6.4, "centre_eV": -2.61, "lower_mark_eV": -5.8, "upper_mark_eV": -0.2}, "C 2p": {"electrons_per_atom": 2.2, "centre_eV": -6.02, "lower_mark_eV": -7.8, "upper_mark_eV": -3.3}, "O 2p": {"electrons_per_atom": 4.4, "centre_eV": -5.78, "lower_mark_eV": -8.2, "upper_mark_eV": -2.1}, "Br 4p": {"electrons_per_atom": 5.4, "centre_eV": -2.06, "lower_mark_eV": -3.9, "upper_mark_eV": -0.6}}, "shares_within_0.3_eV_of_the_valence_band_top_percent": {"Br 4p": 48, "Os 5d": 41, "O 2p": 7, "C 2p": 3, "the rest": 2}, "shares_within_0.3_eV_of_the_conduction_band_bottom_percent": {"Os 5d": 73, "Br 4p": 24, "the rest": 3}, "shares_of_the_highest_filled_state_percent": {"Br 4p": 49, "Os 5d": 40, "O 2p": 7, "C 2p": 3, "the rest": 1}, "shares_of_the_lowest_empty_state_percent": {"Os 5d": 74, "Br 4p": 23, "the rest": 4}}, "structure": {"cell": {"a": 13.989, "b": 10.606, "c": 7.234}, "sites": [["K", "8d", 0.1423, 0.001, 0.1715], ["Os", "4c", 0.1135, 0.25, 0.6854], ["C", "4c", 0.0185, 0.25, 0.513], ["O", "4c", 0.4637, 0.25, 0.1063], ["Br", "4c", 0.0041, 0.25, 0.9623], ["Br", "4c", 0.2322, 0.25, 0.4251], ["Br", "4c", 0.2586, 0.25, 0.9112], ["Br", "8d", 0.1141, 0.014, 0.6941]], "relaxed_in": "r²SCAN+rVV10", "starting_structure": "a measured one from the Crystallography Open Database"}, "ground_state": {"method": "r²SCAN+rVV10", "program": "our DFT code", "energy_above_hull_meV_per_atom": 0, "magnetic_order": "antiferromagnetic"}, "notes_on_the_results": {"notes": ["The highest energy at which K 3p holds most of the states is −12.74 eV, and the next band begins 3.40 eV above that.", "The remaining notes are on the crystal's structure and ground state.", "The crystal's relaxation began in space group Pna2_1 with 40 atoms in the primitive cell, and ended within 0.03 Å of the higher symmetry of space group Pnma.", "The ground state's band edges weren't searched for again with spin–orbit coupling, so its gap with that may be too wide."]}, "run_times": {"this_property": ["Our DFT code, r²SCAN+rVV10 single point with density of states (40 atoms, 36 k-points, 192-point k-mesh for the density of states, spin-polarised): 15 min on 16 vCPUs (AMD EPYC)."]}}